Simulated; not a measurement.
{"formula": "Sr10Mg5W3Mo2O30", "space_group": "I4/m", "property": "effective masses", "method": {"name": "r²SCAN without spin–orbit coupling or phonons, as the bare bands' conductivity masses, averaged over each edge's carriers at 300 K", "program": "The DFT code and BoltzTraP2 26.3.1", "known_error": "In our tests against HSE06 with spin–orbit coupling, r²SCAN's mean masses were 8% off for the electrons of 12 semiconductors and 13% off for the holes of nine, which were mostly too light."}, "notes": ["A carrier's mass is the harmonic mean over directions.", "The distance to the next band is the least at one k-point, among the states within 0.1 eV of the edge.", "Values are capped at 50 mₑ. A heavier mass is only rough, and the interpolation's noise can make it far too light.", "The calculated cell is nearly 5 copies of a smaller one. That folds the bands, so the next band can be the same one, brought from another wavevector.", "The remaining notes are on the crystal's structure and ground state.", "The gap in r²SCAN is typically 20 to 30% too narrow, by our tests."], "structure": {"cell": {"a": 5.566, "c": 39.827}, "sites": [["Sr", "4d", 0, 0.5, 0.25], ["Sr", "8g", 0, 0.5, 0.0501], ["Sr", "8g", 0, 0.5, 0.1504], ["Mg", "2a", 0, 0, 0], ["Mg", "4e", 0, 0, 0.2001], ["Mg", "4e", 0, 0, 0.3999], ["W", "2b", 0, 0, 0.5], ["W", "4e", 0, 0, 0.1001], ["Mo", "4e", 0, 0, 0.2999], ["O", "4e", 0, 0, 0.0519], ["O", "4e", 0, 0, 0.1484], ["O", "4e", 0, 0, 0.2518], ["O", "4e", 0, 0, 0.348], ["O", "4e", 0, 0, 0.4518], ["O", "8h", 0.2235, 0.2947, 0], ["O", "16i", 0.2049, 0.7232, 0.1001], ["O", "16i", 0.2061, 0.7247, 0.2999]], "relaxed_in": "r²SCAN", "starting_structure": "a calculated one from the Materials Project"}, "values": {"electron_mass_mₑ": 1.6, "electron_masses_by_direction_mₑ": {"in the ab plane": 1.1, "along c": "over 50"}, "electron_density_of_states_mass_mₑ": 1.7, "effective_density_of_conduction_states_at_300_K_per_cm3": 5.7e+19, "distance_to_the_next_conduction_band_eV": 0.08, "hole_mass_mₑ": 2.6, "hole_masses_by_direction_mₑ": {"in the ab plane": 3.2, "along c": 1.8}, "hole_density_of_states_mass_mₑ": 8.3, "effective_density_of_valence_states_at_300_K_per_cm3": 6e+20, "distance_to_the_next_valence_band_eV": 0.0}, "ground_state": {"method": "r²SCAN", "program": "dft", "energy_above_hull_meV_per_atom": 0, "magnetic_order": "none"}, "notes_on_the_results": {"notes": ["Electrons: 1.05 mₑ in the ab plane and 750 along c, with a harmonic mean of 1.57. Their density-of-states mass, with all bands and valleys, is 1.72 mₑ. At the edge's own wavevector, the next band lies 0.10 eV higher. Among the states within 0.1 eV of the edge, that vertical distance falls to about 0.08 eV.", "The remaining notes are on the crystal's structure and ground state.", "The crystal's relaxation began in space group P-1 with 50 atoms in the primitive cell, and ended within 0.03 Å of the higher symmetry of space group I4/m."]}, "run_times": {"this_property": ["r²SCAN single point with band energies, 7 runs (50 atoms, 16 k-points): from 14 s (bands at 2 k-points) to 2.6 min (bands at 320 k-points) on 16 vCPUs (AMD EPYC), summing to 10 min.", "BoltzTraP2, band interpolation and Boltzmann transport (50 atoms, 22 bands, 703 irreducible k-points): 44 s on 4 vCPUs (AMD EPYC).", "Together these used 2.8 vCPU-hours."]}}